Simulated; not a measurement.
{"formula": "YCu4Au3O12", "space_group": "Im-3", "property": "band gap", "method": {"name": "HSE06, without phonons or spin–orbit coupling, but for the values that name the coupling", "program": "dft", "known_error": "In our tests on nine magnetic oxides of copper, HSE06's gap was always wider than the measured one, by 1.4 eV on average."}, "notes": ["Whether the gap is direct is judged in the zone of the magnetic cell, which is twice as large as the crystal's primitive cell and folds its bands.", "HSE06 can hold up moments and open a false gap in a compound of more than divalent copper that is really a metal.", "That is with the moments along c, and is only an estimate, since a magnet's band edges may be other states in the two methods.", "The remaining notes are on the crystal's structure and ground state.", "r²SCAN can choose the wrong magnetic order, or give one to a crystal that really has none."], "values": {"band_gap_eV": 1.95, "gap_type": "indirect", "least_direct_gap_eV": 2.07, "band_gap_with_spin_orbit_eV": 1.91, "sizes_of_the_largest_moments_within_atomic_spheres_μB": {"Cu": 1.03}}, "structure": {"cell": {"a": 7.446}, "sites": [["Y", "2a", 0, 0, 0], ["Cu", "8c", 0.25, 0.25, 0.25], ["Au", "6b", 0, 0.5, 0.5], ["O", "24g", 0, 0.1732, 0.294]], "relaxed_in": "r²SCAN", "starting_structure": "a calculated one from the Alexandria database"}, "ground_state": {"method": "r²SCAN", "program": "dft", "energy_above_hull_meV_per_atom": 0, "band_gap_eV": 0.57, "band_gap_with_spin_orbit_eV": 0.53, "magnetic_order": "antiferromagnetic"}, "notes_on_the_results": {"notes": ["The gap with spin–orbit coupling is HSE06's, less the 0.04 eV that the coupling takes from the gap in r²SCAN on this structure."]}, "run_times": {"this_property": ["HSE06 single point with band energies (40 atoms, 3×3×3 k-mesh, bands at 5 k-points, spin-polarised): 82 s on 32 vCPUs (Intel Xeon)."]}}